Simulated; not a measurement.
{"formula": "LiCdSb", "space_group": "F-43m", "property": "effective masses", "method": {"name": "r²SCAN+rVV10 without spin–orbit coupling or phonons, as the bare bands' conductivity masses, averaged over each edge's carriers at 300 K", "program": "The DFT code and BoltzTraP2 26.3.1", "known_error": "In our tests against HSE06 with spin–orbit coupling, r²SCAN's mean masses were 8% off for the electrons of 12 semiconductors and 13% off for the holes of nine, which were mostly too light."}, "notes": ["The distance to the next band is the least at one k-point, among the states within 0.1 eV of the edge.", "Spin–orbit coupling on its heavy atoms can change the masses markedly.", "Spin–orbit coupling splits a degenerate valence top, and in our tests on nine cubic crystals made the holes' density-of-states mass 1.8 times lighter.", "The remaining notes are on the crystal's structure and ground state.", "Without spin–orbit coupling, a narrow gap in r²SCAN+rVV10 of a compound of Sb, Te, Hg or Tl can be too wide as well as too narrow.", "With spin–orbit coupling a gap in r²SCAN+rVV10 is usually too narrow, so it needn't be nearer the real one than the gap without."], "structure": {"cell": {"a": 6.648}, "sites": [["Li", "4a", 0, 0, 0], ["Cd", "4b", 0.5, 0.5, 0.5], ["Sb", "4c", 0.25, 0.25, 0.25]], "relaxed_in": "r²SCAN+rVV10", "starting_structure": "a calculated one from the Open Quantum Materials Database"}, "values": {"electron_mass_mₑ": 0.076, "electron_density_of_states_mass_mₑ": 0.069, "effective_density_of_conduction_states_at_300_K_per_cm3": 4.6e+17, "conduction_bottom_at": "Γ", "distance_to_the_next_conduction_band_eV": 1.91, "hole_mass_mₑ": 0.28, "hole_density_of_states_mass_mₑ": 1.0, "effective_density_of_valence_states_at_300_K_per_cm3": 2.6e+19, "valence_top_at": "Γ", "distance_to_the_next_valence_band_eV": 0.0}, "ground_state": {"method": "r²SCAN+rVV10", "program": "dft", "energy_above_hull_meV_per_atom": 0, "magnetic_order": "none"}, "notes_on_the_results": {"notes": ["Three bands meet at the valence top, to within 5 meV."]}, "run_times": {"this_property": ["r²SCAN+rVV10 single point with band energies, 6 runs (3 atoms, 7×7×7 k-mesh): from 3 s (bands at 35 k-points) to 7 s (bands at 125 k-points) on 4 vCPUs (AMD EPYC), summing to 30 s.", "BoltzTraP2, band interpolation and Boltzmann transport (3 atoms, 4 bands, 417 irreducible k-points): 22 s on 4 vCPUs (Intel Xeon).", "Together these used 3.5 vCPU-minutes."]}}